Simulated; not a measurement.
{"formula": "Er2Ni2Pb", "space_group": "Cmmm", "property": "electric field gradients and quadrupole couplings", "method": {"name": "r²SCAN", "program": "our DFT code", "known_error": "In our tests on 74 crystals, 83 quadrupole couplings of various elements lay typically 10% from the measured ones, and within 25% four times in five, though small ones can be far off."}, "notes": ["The gradients are for atoms at rest. Vzz is the tensor's principal value of largest size. A coupling is the size of eQVzz/h, for the isotope's tabulated quadrupole moment Q (Stone, IAEA, INDC(NDS)-0833, 2021).", "Spin–orbit coupling is left out, which can move the gradients at and beside Pb. In our tests it moved some heavy elements' by next to nothing, and Bi's in Bi₂Se₃ by over half.", "The gradient at Ni is less sure than the known error says. In our repeats of gradients over 0.3 × 10²¹ V/m² that passed our other checks, our DFT code's and VASP's sizes differed by over a quarter at 17 of 48 sites of Ni and 12 of 44 of Ir, against 4% of all others.", "We haven't compared a gradient at Pb with measurement, so the known error doesn't cover it.", "In our tests on five metals of lanthanides with 4f in the core, each relaxed in both codes, our DFT code's and VASP's gradients at atoms other than the lanthanide and Pt differed by up to a quarter, and small ones and their asymmetries by more.", "Any hyperfine field from the 4f moments of Er is left out.", "The remaining notes are on the crystal's structure and ground state.", "Er is calculated as trivalent, with its 4f electrons held in the core, so their moment and levels are left out. Its PAW file is pslibrary's, regenerated with an added f projector that was set by agreement with VASP.", "The ground state's values with spin–orbit coupling are our DFT code's without it, plus the changes that VASP finds in r²SCAN, since our DFT code can't add it with our PAW files that hold 4f electrons in the core."], "caution": "Some of these results are doubtful; see the notes after them.", "structure": {"cell": {"a": 3.943, "b": 14.042, "c": 3.621}, "sites": [["Er", "4i", 0, 0.1409, 0], ["Ni", "4j", 0, 0.2992, 0.5], ["Pb", "2c", 0.5, 0, 0.5]], "relaxed_in": "r²SCAN", "starting_structure": "a calculated one from the Open Quantum Materials Database"}, "values": {"sites": {"Er": {"Vzz_1e21_V_per_m2": null}, "Ni": {"Vzz_1e21_V_per_m2": 6.55, "asymmetry": 0.05, "Vzz_axis": "along c", "isotope": "61Ni", "quadrupole_coupling_size_MHz": 25.7, "highest_NQR_line_MHz": 12.8}, "Pb": {"Vzz_1e21_V_per_m2": -25.7, "asymmetry": 0.67}}}, "ground_state": {"method": "r²SCAN", "program": "our DFT code", "energy_above_hull_meV_per_atom": 0, "magnetic_order_without_4f_moments": "none"}, "notes_on_the_results": {"notes": ["In 10²¹ V/m², Vzz comes out as −5.83 (asymmetry 0.24) at Er. That isn't given as a value, since the 4f electrons are frozen as a round shell, which leaves out their own gradient.", "By Löwdin's projections, Ni's d orbitals hold 8.90 electrons, and dxy + dx²−y² − (dxz + dyz)/2 − dz² is +0.02, with z along the axis of Vzz. These counts move charge from anions to cations, so they compare only between sites with like neighbours, and to about 0.03 electron. A positive imbalance makes Vzz more positive, but uneven p orbitals, which aren't counted, often outweigh it.", "At Pb, a coarser mesh of k-points may change the gradient by up to a quarter, or by 0.04 × 10²¹ V/m² where it is small.", "The remaining notes are on the crystal's structure and ground state.", "Learned potentials relaxed some other structures of this formula and put them higher, and DFT didn't calculate them, so one may still be lower."]}, "run_times": {"this_property": ["Our DFT code, r²SCAN single point with electric field gradients (5 atoms, 4,116 k-points): 26 s on 16 vCPUs (AMD EPYC).", "Our DFT code, r²SCAN single point with electric field gradients (5 atoms, 1,872 k-points): 42 s on 4 vCPUs (AMD EPYC).", "Our DFT code, r²SCAN single point (5 atoms, 880 k-points): 31 s on 4 vCPUs (AMD EPYC).", "Together these used 12 vCPU-minutes."]}}